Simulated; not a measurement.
{"formula": "TlNdSe2", "space_group": "R-3m", "property": "Bader charges", "method": {"name": "r²SCAN+rVV10, with Bader's analysis of the density", "program": "our DFT code", "known_error": "In our tests on ten compounds of lanthanides with 4f in the core, our DFT code's charge on the lanthanide was 0.03 to 0.08 e higher than VASP's, and no other element's differed by more."}, "notes": ["A Bader charge is not an oxidation state: in a salt it's usually smaller, and in an alloy it also counts how the atoms share the space.", "Our own script averages the atoms' charges, and gives any maximum of the density on a bond between two like atoms of a non-metal or metalloid to those atoms.", "The values leave out spin–orbit coupling.", "The remaining notes are on the crystal's structure and ground state.", "Nd is calculated as trivalent, with its 4f electrons held in the core, so their moment and levels are left out. Its PAW file is pslibrary's, regenerated with an added f projector that was set by agreement with VASP.", "The gap in r²SCAN+rVV10 is typically 20 to 30% too narrow, by our tests.", "The ground state's values with spin–orbit coupling are our DFT code's without it, plus the changes that VASP finds in r²SCAN, since our DFT code can't add it with our PAW files that hold 4f electrons in the core."], "structure": {"cell": {"a": 4.277, "c": 23}, "sites": [["Tl", "3a", 0, 0, 0], ["Nd", "3b", 0, 0, 0.5], ["Se", "6c", 0, 0, 0.2379]], "relaxed_in": "r²SCAN+rVV10", "starting_structure": "a calculated one from the Materials Project"}, "values": {"mean_charges_e": {"Tl": 0.57, "Nd": 1.86, "Se": -1.22}, "mean_basin_volumes_Å3": {"Tl": 31.2, "Nd": 20.1, "Se": 35.1}}, "ground_state": {"method": "r²SCAN+rVV10", "program": "our DFT code", "energy_above_hull_meV_per_atom": 0, "magnetic_order_without_4f_moments": "none"}, "run_times": {"this_property": ["Our DFT code, r²SCAN+rVV10 single point with Bader charges (4 atoms, 392 k-points): 12 s on 4 vCPUs (AMD EPYC)."]}}